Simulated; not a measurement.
{"material": "amorphous La₀.₆Ca₀.₄O₁.₃ on Ge", "family": "amorphous insulators on silicon, germanium and other cubic channels", "design": {"channel": "Ge", "host": "La", "guest": "Ca", "share": 0.4, "nitrogen": 0}, "what": "one periodic stack of amorphous La₀.₆Ca₀.₄O₁.₃ and Ge(001), with two interfaces", "formula": "Ca20La30Ge88O81", "method": "A stack is periodic, with two abrupt interfaces on Ge(001), and has no native oxide, interlayer, hydrogen or fixed charge. The insulator has just enough extra anions to take the electrons of the faces' cut bonds. The insulator was melted and quenched between the faces by the learned potential PET-MAD, with every mass set to 25 u, under restraints that keep the channel whole, its back bonds free of anions, the anions apart and the film unpolarised. Then r²SCAN relaxed it for up to about eight steps at one k-point, with the channel's inner planes held, and lined up the two sides by the potentials at their atoms. The insulator's edges are medians over 6 cells of the glass alone, which PET-MAD quenched and r²SCAN relaxed. They are from PBE0 with 1/ε∞ of exact exchange, in one snapshot of PET-MAD's zero-point and 300 K vibrations. The channel's edges are HSE06's at r²SCAN's lattice, with the valence edge raised as spin–orbit coupling raises r²SCAN's. The code is our DFT code, but for the channel's lattice and spin–orbit shift and the glass's ε∞, which are VASP's.", "check_against_measurements": {"summary": "This method failed its check, against internal photoemission from one group on 12 channels and photoemission from seven groups on silicon. Between channels, a change in the insulator's conduction edge over the channel's valence edge was 0.68 eV off (root mean square), where 0.5 was allowed and predicting no change gives 0.70. A change of insulator was 0.69 eV off for electrons, against 0.64, and 0.87 for holes, against 0.92. Without silica, both were about twice as far off as predicting no change. Against internal photoemission, the conduction edges of insulators other than silica lay 0.5 eV too low on silicon, on average, and 0.5 eV too high on germanium. Barriers for holes were 0.7 eV too high on average, and Al₂O₃'s and HfO₂'s on silicon 0.9 to 2.3 eV too high. Nine of the alloy channels weren't compared, SiGe among them. The channel's gap, which the barrier for electrons subtracts, is unchecked, as are the density, the permittivity and the bonds.", "properties": {}}, "caveats": ["The potential feels no long-range field, and it sets where the ions near the interface end up, and so the interface's dipole. Melting eight pairs again in r²SCAN moved their mean barriers by up to 0.7 eV, and the standard errors leave that out.", "A stack has a gap if r²SCAN gives it over 0.3 eV at its one k-point. The others are averaged in, and the mean is unsound if they are the majority.", "By our own rule, a cell is partly crystallised if its cations' strongest Bragg peak is over half a perfect crystal's. Glassy ones have 0.15 to 0.4 of it, and some lie between.", "The hybrid's gaps of these glasses can miss those of real films by about 2 eV either way. Silica's is 9.9 eV against a measured 8.9 (Afanas'ev and Stesmans, 2000)."], "against_photoemission": "This very pair wasn't compared. In the check's Hf₂La₂O₇ on Ge, the insulator's conduction edge over the channel's valence edge is 0.71 eV above one group's measured value, and the barrier for holes is 0.65 eV below what follows from that group's gap of the insulator. This design may miss by another amount.", "this_stack": {"electron_barrier_ev": 2.387, "hole_barrier_ev": 1.978, "r2scan_gap_at_one_k_point_ev": 0.83}, "mean_of_all_stacks": {"electron_barrier_ev": 2.456, "hole_barrier_ev": 1.91, "percent_with_a_gap": 80.0}, "partly_crystallised": false, "strongest_bragg_peak_of_the_cations": 0.299, "mean_atom_of_the_channel_faces": {"bonds_to_insulator_anions": 2.0, "bonds_to_insulator_cations": 0.0, "bonds_along_the_face": 0.0, "share_with_under_four_bonds": 0.0}, "largest_force_left_ev_angstrom": 0.103, "quench_ps": 13.8, "structure_from_learned_potential": {"lattice_angstrom": [[11.361, 0.0, 0.0], [0.0, 11.361, 0.0], [0.0, 0.0, 34.125]], "sites_fractional": [["Ge", 0.0133, 0.0244, 0.4229], ["Ge", 0.2383, 0.2356, 0.422], ["Ge", 0.034, 0.5213, 0.4179], ["Ge", 0.2346, 0.7467, 0.4139], ["Ge", 0.5388, 0.0209, 0.4233], ["Ge", 0.7282, 0.2501, 0.4128], ["Ge", 0.5004, 0.536, 0.4201], ["Ge", 0.7411, 0.7264, 0.4196], ["Ge", 0.1339, 0.3747, 0.3765], ["Ge", 0.3831, 0.1239, 0.3805], ["Ge", 0.1119, 0.8809, 0.3766], ["Ge", 0.375, 0.6378, 0.3729], ["Ge", 0.6055, 0.3853, 0.3767], ["Ge", 0.8789, 0.1347, 0.3769], ["Ge", 0.6359, 0.8774, 0.3785], ["Ge", 0.8781, 0.6188, 0.3768], ["Ge", 0.0038, 0.2546, 0.3341], ["Ge", 0.2517, 0.0008, 0.3363], ["Ge", 0.9962, 0.7499, 0.3341], ["Ge", 0.2548, 0.5014, 0.3335], ["Ge", 0.4949, 0.2496, 0.3345], ["Ge", 0.757, 0.0028, 0.3351], ["Ge", 0.5064, 0.7589, 0.3337], ["Ge", 0.7478, 0.4971, 0.3348], ["Ge", 0.125, 0.125, 0.2913], ["Ge", 0.375, 0.375, 0.2913], ["Ge", 0.125, 0.625, 0.2913], ["Ge", 0.375, 0.875, 0.2913], ["Ge", 0.625, 0.125, 0.2913], ["Ge", 0.875, 0.375, 0.2913], ["Ge", 0.625, 0.625, 0.2913], ["Ge", 0.875, 0.875, 0.2913], ["Ge", 0.0, 0.0, 0.2497], ["Ge", 0.25, 0.25, 0.2497], ["Ge", 0.0, 0.5, 0.2497], ["Ge", 0.25, 0.75, 0.2497], ["Ge", 0.5, 0.0, 0.2497], ["Ge", 0.75, 0.25, 0.2497], ["Ge", 0.5, 0.5, 0.2497], ["Ge", 0.75, 0.75, 0.2497], ["Ge", 0.125, 0.375, 0.2081], ["Ge", 0.375, 0.125, 0.2081], ["Ge", 0.125, 0.875, 0.2081], ["Ge", 0.375, 0.625, 0.2081], ["Ge", 0.625, 0.375, 0.2081], ["Ge", 0.875, 0.125, 0.2081], ["Ge", 0.625, 0.875, 0.2081], ["Ge", 0.875, 0.625, 0.2081], ["Ge", 0.0, 0.25, 0.1665], ["Ge", 0.25, 0.0, 0.1665], ["Ge", 0.0, 0.75, 0.1665], ["Ge", 0.25, 0.5, 0.1665], ["Ge", 0.5, 0.25, 0.1665], ["Ge", 0.75, 0.0, 0.1665], ["Ge", 0.5, 0.75, 0.1665], ["Ge", 0.75, 0.5, 0.1665], ["Ge", 0.125, 0.125, 0.1248], ["Ge", 0.375, 0.375, 0.1248], ["Ge", 0.125, 0.625, 0.1248], ["Ge", 0.375, 0.875, 0.1248], ["Ge", 0.625, 0.125, 0.1248], ["Ge", 0.875, 0.375, 0.1248], ["Ge", 0.625, 0.625, 0.1248], ["Ge", 0.875, 0.875, 0.1248], ["Ge", 0.9993, 0.0022, 0.0809], ["Ge", 0.2488, 0.2511, 0.0807], ["Ge", 0.9947, 0.5065, 0.0827], ["Ge", 0.249, 0.7508, 0.0846], ["Ge", 0.4993, 0.9998, 0.084], ["Ge", 0.7552, 0.2447, 0.0811], ["Ge", 0.5046, 0.4942, 0.0822], ["Ge", 0.7525, 0.7476, 0.0809], ["Ge", 0.1126, 0.3782, 0.0417], ["Ge", 0.3852, 0.1269, 0.0404], ["Ge", 0.1314, 0.8774, 0.0417], ["Ge", 0.3677, 0.618, 0.0455], ["Ge", 0.6337, 0.3714, 0.0392], ["Ge", 0.8785, 0.1231, 0.0346], ["Ge", 0.6136, 0.8664, 0.0425], ["Ge", 0.8846, 0.6344, 0.0358], ["Ge", 0.9822, 0.2852, 0.9929], ["Ge", 0.2774, 0.9837, 0.0009], ["Ge", 0.0398, 0.7439, 0.9933], ["Ge", 0.229, 0.515, 0.0033], ["Ge", 0.5335, 0.2218, 0.9971], ["Ge", 0.728, 0.9925, 0.9998], ["Ge", 0.4667, 0.7541, 0.0026], ["Ge", 0.77, 0.4887, 0.9979], ["O", 0.5161, 0.0834, 0.7032], ["O", 0.7679, 0.2706, 0.7122], ["Ca", 0.024, 0.0779, 0.76], ["La", 0.7139, 0.0775, 0.9037], ["O", 0.4888, 0.9636, 0.4682], ["O", 0.0936, 0.2491, 0.5742], ["Ca", 0.2887, 0.0102, 0.4761], ["O", 0.9243, 0.8718, 0.5602], ["O", 0.4861, 0.2669, 0.9509], ["O", 0.8729, 0.3876, 0.9744], ["O", 0.0505, 0.2378, 0.9504], ["O", 0.2928, 0.8186, 0.4546], ["Ca", 0.3733, 0.7706, 0.6644], ["La", 0.5933, 0.3156, 0.845], ["O", 0.3069, 0.5905, 0.8983], ["O", 0.0268, 0.4241, 0.8739], ["O", 0.3885, 0.7559, 0.8016], ["O", 0.7448, 0.8214, 0.6255], ["La", 0.9715, 0.2107, 0.8575], ["O", 0.3814, 0.35, 0.8783], ["La", 0.0347, 0.5679, 0.8225], ["La", 0.6708, 0.7316, 0.9219], ["O", 0.9065, 0.3079, 0.6412], ["O", 0.8233, 0.6669, 0.8855], ["La", 0.9281, 0.8491, 0.8698], ["O", 0.9206, 0.0437, 0.9001], ["La", 0.5741, 0.2538, 0.7371], ["O", 0.425, 0.5443, 0.4652], ["O", 0.3326, 0.6387, 0.7186], ["O", 0.6052, 0.333, 0.6283], ["La", 0.4773, 0.4732, 0.9313], ["O", 0.848, 0.4861, 0.8191], ["Ca", 0.7974, 0.9295, 0.7902], ["La", 0.1159, 0.2575, 0.6423], ["La", 0.7152, 0.6353, 0.8235], ["O", 0.4012, 0.61, 0.6205], ["O", 0.1208, 0.116, 0.699], ["O", 0.1464, 0.1073, 0.4357], ["O", 0.0807, 0.564, 0.6132], ["La", 0.5165, 0.1407, 0.6293], ["O", 0.637, 0.1102, 0.9793], ["O", 0.0204, 0.2586, 0.7918], ["La", 0.5992, 0.6833, 0.609], ["O", 0.0642, 0.6329, 0.7509], ["O", 0.8665, 0.9634, 0.7263], ["O", 0.278, 0.2791, 0.4694], ["O", 0.959, 0.9978, 0.4708], ["Ca", 0.0371, 0.4408, 0.561], ["La", 0.4079, 0.4236, 0.6446], ["O", 0.4937, 0.6828, 0.9578], ["O", 0.7035, 0.5404, 0.9551], ["O", 0.969, 0.0059, 0.8205], ["O", 0.6715, 0.7775, 0.7682], ["O", 0.3382, 0.7586, 0.5355], ["O", 0.5825, 0.7966, 0.5508], ["O", 0.0149, 0.4646, 0.4652], ["O", 0.0181, 0.0639, 0.6262], ["O", 0.7716, 0.2623, 0.881], ["Ca", 0.9552, 0.7934, 0.5015], ["O", 0.258, 0.8827, 0.7045], ["O", 0.2259, 0.409, 0.6802], ["O", 0.616, 0.4909, 0.8806], ["O", 0.3287, 0.2455, 0.6178], ["La", 0.7553, 0.4288, 0.6671], ["O", 0.5064, 0.4305, 0.7059], ["O", 0.2286, 0.8311, 0.6179], ["O", 0.9915, 0.7369, 0.6732], ["La", 0.2514, 0.7757, 0.9147], ["La", 0.3068, 0.0795, 0.7255], ["La", 0.4781, 0.7521, 0.4918], ["La", 0.3563, 0.1447, 0.9028], ["O", 0.2415, 0.0474, 0.5378], ["O", 0.771, 0.5476, 0.7266], ["Ca", 0.865, 0.1321, 0.674], ["La", 0.7149, 0.9558, 0.5738], ["La", 0.0316, 0.0568, 0.5594], ["O", 0.2135, 0.9936, 0.7774], ["O", 0.5495, 0.5057, 0.7968], ["O", 0.7487, 0.9144, 0.9553], ["O", 0.4894, 0.9139, 0.6348], ["O", 0.1851, 0.1686, 0.8639], ["O", 0.533, 0.0662, 0.5693], ["O", 0.7631, 0.5684, 0.6155], ["O", 0.5454, 0.7312, 0.868], ["O", 0.2343, 0.4904, 0.8041], ["O", 0.1484, 0.6335, 0.9782], ["Ca", 0.3106, 0.444, 0.7392], ["O", 0.34, 0.9357, 0.8776], ["Ca", 0.8445, 0.3537, 0.7689], ["La", 0.2319, 0.7655, 0.7594], ["O", 0.8937, 0.7453, 0.8065], ["Ca", 0.8254, 0.4583, 0.898], ["Ca", 0.7859, 0.2683, 0.5873], ["O", 0.9436, 0.6199, 0.5349], ["La", 0.8858, 0.7166, 0.7331], ["O", 0.2309, 0.4588, 0.5435], ["Ca", 0.2459, 0.6338, 0.5787], ["Ca", 0.2371, 0.4794, 0.4807], ["La", 0.6537, 0.9139, 0.6799], ["Ca", 0.1935, 0.4137, 0.9071], ["O", 0.2925, 0.4349, 0.9655], ["O", 0.6867, 0.2457, 0.7921], ["O", 0.1442, 0.6299, 0.4353], ["O", 0.3647, 0.8612, 0.9826], ["La", 0.8273, 0.5012, 0.4942], ["O", 0.5329, 0.1137, 0.8698], ["O", 0.0381, 0.825, 0.9489], ["La", 0.3744, 0.9214, 0.5745], ["O", 0.3589, 0.2547, 0.7618], ["La", 0.5579, 0.6202, 0.7358], ["La", 0.5014, 0.8982, 0.8369], ["La", 0.92, 0.6951, 0.6018], ["Ca", 0.1724, 0.9767, 0.8391], ["Ca", 0.032, 0.0361, 0.9516], ["O", 0.1229, 0.7833, 0.8615], ["O", 0.2312, 0.0344, 0.9548], ["Ca", 0.1261, 0.584, 0.6772], ["O", 0.5722, 0.7257, 0.6793], ["O", 0.8028, 0.7449, 0.4659], ["La", 0.0962, 0.9135, 0.6619], ["O", 0.622, 0.6297, 0.437], ["O", 0.7157, 0.9173, 0.8581], ["O", 0.79, 0.316, 0.4544], ["O", 0.83, 0.1119, 0.5493], ["O", 0.6536, 0.1256, 0.4388], ["Ca", 0.2232, 0.2887, 0.8106], ["La", 0.3983, 0.5762, 0.8365], ["Ca", 0.2733, 0.2575, 0.5495], ["O", 0.8515, 0.3756, 0.5389], ["O", 0.715, 0.0712, 0.6358], ["Ca", 0.8133, 0.1459, 0.4874]]}, "structure_after_r2scan": {"lattice_angstrom": [[11.361, 0.0, 0.0], [0.0, 11.361, 0.0], [0.0, 0.0, 34.125]], "sites_fractional": [["Ge", 0.0143, 0.0241, 0.4205], ["Ge", 0.239, 0.2369, 0.4168], ["Ge", 0.0297, 0.5165, 0.4146], ["Ge", 0.2274, 0.7443, 0.412], ["Ge", 0.5285, 0.0224, 0.4207], ["Ge", 0.7204, 0.2469, 0.4153], ["Ge", 0.5019, 0.5385, 0.4182], ["Ge", 0.7424, 0.7257, 0.4173], ["Ge", 0.1317, 0.375, 0.3735], ["Ge", 0.3809, 0.1238, 0.3771], ["Ge", 0.1084, 0.879, 0.3746], ["Ge", 0.3743, 0.6399, 0.3721], ["Ge", 0.6064, 0.3824, 0.3765], ["Ge", 0.8735, 0.1368, 0.3779], ["Ge", 0.6334, 0.8788, 0.3786], ["Ge", 0.875, 0.6171, 0.3746], ["Ge", 0.0006, 0.2519, 0.3332], ["Ge", 0.2494, 0.9991, 0.3348], ["Ge", 0.9945, 0.7479, 0.3325], ["Ge", 0.2555, 0.5024, 0.3325], ["Ge", 0.4959, 0.2501, 0.333], ["Ge", 0.7561, 0.0026, 0.3348], ["Ge", 0.5072, 0.7591, 0.333], ["Ge", 0.7457, 0.4946, 0.3337], ["Ge", 0.125, 0.125, 0.2913], ["Ge", 0.375, 0.375, 0.2913], ["Ge", 0.125, 0.625, 0.2913], ["Ge", 0.375, 0.875, 0.2913], ["Ge", 0.625, 0.125, 0.2913], ["Ge", 0.875, 0.375, 0.2913], ["Ge", 0.625, 0.625, 0.2913], ["Ge", 0.875, 0.875, 0.2913], ["Ge", 0.0, 0.0, 0.2497], ["Ge", 0.25, 0.25, 0.2497], ["Ge", 0.0, 0.5, 0.2497], ["Ge", 0.25, 0.75, 0.2497], ["Ge", 0.5, 0.0, 0.2497], ["Ge", 0.75, 0.25, 0.2497], ["Ge", 0.5, 0.5, 0.2497], ["Ge", 0.75, 0.75, 0.2497], ["Ge", 0.125, 0.375, 0.2081], ["Ge", 0.375, 0.125, 0.2081], ["Ge", 0.125, 0.875, 0.2081], ["Ge", 0.375, 0.625, 0.2081], ["Ge", 0.625, 0.375, 0.2081], ["Ge", 0.875, 0.125, 0.2081], ["Ge", 0.625, 0.875, 0.2081], ["Ge", 0.875, 0.625, 0.2081], ["Ge", 0.0, 0.25, 0.1665], ["Ge", 0.25, 0.0, 0.1665], ["Ge", 0.0, 0.75, 0.1665], ["Ge", 0.25, 0.5, 0.1665], ["Ge", 0.5, 0.25, 0.1665], ["Ge", 0.75, 0.0, 0.1665], ["Ge", 0.5, 0.75, 0.1665], ["Ge", 0.75, 0.5, 0.1665], ["Ge", 0.125, 0.125, 0.1248], ["Ge", 0.375, 0.375, 0.1248], ["Ge", 0.125, 0.625, 0.1248], ["Ge", 0.375, 0.875, 0.1248], ["Ge", 0.625, 0.125, 0.1248], ["Ge", 0.875, 0.375, 0.1248], ["Ge", 0.625, 0.625, 0.1248], ["Ge", 0.875, 0.875, 0.1248], ["Ge", 0.9996, 0.0012, 0.0813], ["Ge", 0.25, 0.2498, 0.0812], ["Ge", 0.9958, 0.5054, 0.083], ["Ge", 0.2491, 0.7505, 0.0852], ["Ge", 0.4989, 0.9999, 0.0839], ["Ge", 0.7532, 0.2456, 0.0815], ["Ge", 0.5043, 0.4942, 0.0827], ["Ge", 0.7536, 0.7469, 0.0814], ["Ge", 0.1153, 0.377, 0.0426], ["Ge", 0.3832, 0.1253, 0.0394], ["Ge", 0.1315, 0.8755, 0.0417], ["Ge", 0.3679, 0.6179, 0.0461], ["Ge", 0.6308, 0.3706, 0.0387], ["Ge", 0.8761, 0.1223, 0.036], ["Ge", 0.6146, 0.8655, 0.0432], ["Ge", 0.8838, 0.6316, 0.0356], ["Ge", 0.9837, 0.2808, 0.995], ["Ge", 0.278, 0.9786, 0.0003], ["Ge", 0.0425, 0.7399, 0.9934], ["Ge", 0.2314, 0.5126, 0.0038], ["Ge", 0.5313, 0.2207, 0.9962], ["Ge", 0.7262, 0.9934, 0.0008], ["Ge", 0.4687, 0.7526, 0.0037], ["Ge", 0.7708, 0.4845, 0.9978], ["O", 0.517, 0.0883, 0.7022], ["O", 0.7651, 0.2773, 0.7119], ["Ca", 0.0321, 0.076, 0.7611], ["La", 0.7162, 0.0755, 0.9042], ["O", 0.4692, 0.9634, 0.4637], ["O", 0.0916, 0.2494, 0.5752], ["Ca", 0.2706, 0.0092, 0.4753], ["O", 0.9252, 0.8714, 0.5589], ["O", 0.4858, 0.2639, 0.9496], ["O", 0.8764, 0.3839, 0.9763], ["O", 0.0533, 0.231, 0.9534], ["O", 0.276, 0.816, 0.4537], ["Ca", 0.3691, 0.7722, 0.662], ["La", 0.5938, 0.308, 0.8441], ["O", 0.3141, 0.5841, 0.9], ["O", 0.034, 0.4199, 0.8735], ["O", 0.4103, 0.7399, 0.7956], ["O", 0.7402, 0.8261, 0.6215], ["La", 0.9749, 0.2068, 0.8566], ["O", 0.3734, 0.3405, 0.8736], ["La", 0.0388, 0.5657, 0.8218], ["La", 0.6736, 0.7339, 0.9216], ["O", 0.9055, 0.3149, 0.6418], ["O", 0.8217, 0.6623, 0.8856], ["La", 0.9297, 0.8445, 0.8697], ["O", 0.9206, 0.0398, 0.9005], ["La", 0.5727, 0.2609, 0.7374], ["O", 0.4246, 0.5431, 0.4625], ["O", 0.3251, 0.6343, 0.7139], ["O", 0.6011, 0.3433, 0.6287], ["La", 0.4833, 0.4741, 0.9319], ["O", 0.8493, 0.4826, 0.8193], ["Ca", 0.8002, 0.9328, 0.7894], ["La", 0.1168, 0.2591, 0.6446], ["La", 0.7187, 0.6317, 0.8223], ["O", 0.3973, 0.6173, 0.6164], ["O", 0.1317, 0.1167, 0.7008], ["O", 0.1482, 0.1087, 0.4288], ["O", 0.0848, 0.5713, 0.6123], ["La", 0.517, 0.1513, 0.6292], ["O", 0.6353, 0.1094, 0.9796], ["O", 0.02, 0.2562, 0.7922], ["La", 0.5986, 0.686, 0.6061], ["O", 0.0647, 0.6335, 0.7506], ["O", 0.8841, 0.9613, 0.7271], ["O", 0.2751, 0.2823, 0.4638], ["O", 0.9819, 0.9952, 0.4699], ["Ca", 0.0374, 0.443, 0.5625], ["La", 0.4028, 0.4347, 0.6457], ["O", 0.5024, 0.6787, 0.9603], ["O", 0.7072, 0.5343, 0.9543], ["O", 0.9713, 0.0022, 0.8207], ["O", 0.6748, 0.784, 0.7677], ["O", 0.329, 0.7673, 0.5332], ["O", 0.5783, 0.7998, 0.5467], ["O", 0.0079, 0.4549, 0.461], ["O", 0.0114, 0.0675, 0.6307], ["O", 0.7721, 0.2585, 0.8807], ["Ca", 0.9594, 0.8003, 0.5004], ["O", 0.2624, 0.8807, 0.7045], ["O", 0.2188, 0.4097, 0.6805], ["O", 0.6115, 0.484, 0.8804], ["O", 0.3283, 0.256, 0.6179], ["La", 0.7531, 0.4369, 0.6672], ["O", 0.4993, 0.4339, 0.7069], ["O", 0.2188, 0.8526, 0.6167], ["O", 0.9858, 0.7373, 0.6722], ["La", 0.2549, 0.7695, 0.914], ["La", 0.3132, 0.0752, 0.7279], ["La", 0.4683, 0.7562, 0.4904], ["La", 0.3567, 0.1362, 0.9015], ["O", 0.2396, 0.054, 0.5375], ["O", 0.7647, 0.5552, 0.7265], ["Ca", 0.8588, 0.1383, 0.6746], ["La", 0.7129, 0.9661, 0.5705], ["La", 0.0377, 0.0478, 0.5652], ["O", 0.219, 0.9794, 0.7781], ["O", 0.5539, 0.496, 0.7961], ["O", 0.7519, 0.9152, 0.957], ["O", 0.4891, 0.9144, 0.6333], ["O", 0.1854, 0.1574, 0.8641], ["O", 0.5289, 0.074, 0.5691], ["O", 0.765, 0.5702, 0.6119], ["O", 0.5411, 0.7259, 0.87], ["O", 0.2369, 0.4946, 0.8037], ["O", 0.1487, 0.6284, 0.9783], ["Ca", 0.305, 0.4405, 0.7394], ["O", 0.3413, 0.9266, 0.8766], ["Ca", 0.8446, 0.3485, 0.7696], ["La", 0.238, 0.7594, 0.759], ["O", 0.8945, 0.745, 0.8074], ["Ca", 0.827, 0.4547, 0.8966], ["Ca", 0.792, 0.2714, 0.5879], ["O", 0.9478, 0.6207, 0.5323], ["La", 0.885, 0.7194, 0.7332], ["O", 0.2275, 0.4593, 0.5408], ["Ca", 0.2428, 0.6362, 0.5753], ["Ca", 0.2362, 0.4762, 0.4781], ["La", 0.6473, 0.9141, 0.6766], ["Ca", 0.1976, 0.4136, 0.908], ["O", 0.2965, 0.4315, 0.9668], ["O", 0.6896, 0.2366, 0.7918], ["O", 0.1416, 0.6213, 0.4314], ["O", 0.3677, 0.8577, 0.9827], ["La", 0.8294, 0.5146, 0.4933], ["O", 0.5342, 0.1046, 0.8691], ["O", 0.0381, 0.8198, 0.9492], ["La", 0.3717, 0.9276, 0.574], ["O", 0.3613, 0.2527, 0.7643], ["La", 0.5509, 0.6276, 0.7367], ["La", 0.5078, 0.891, 0.8368], ["La", 0.9206, 0.702, 0.6026], ["Ca", 0.1734, 0.9688, 0.8391], ["Ca", 0.0321, 0.0318, 0.9514], ["O", 0.1264, 0.7725, 0.8612], ["O", 0.2323, 0.0257, 0.9539], ["Ca", 0.1245, 0.5866, 0.6777], ["O", 0.5694, 0.7234, 0.6774], ["O", 0.815, 0.7371, 0.462], ["La", 0.0919, 0.9188, 0.6668], ["O", 0.6235, 0.6308, 0.4351], ["O", 0.7149, 0.9076, 0.8612], ["O", 0.7747, 0.3239, 0.4554], ["O", 0.8419, 0.1168, 0.5494], ["O", 0.6367, 0.1275, 0.4364], ["Ca", 0.2378, 0.2928, 0.8161], ["La", 0.4056, 0.5693, 0.8365], ["Ca", 0.2731, 0.2592, 0.5517], ["O", 0.8632, 0.3691, 0.5347], ["O", 0.7147, 0.0799, 0.6331], ["Ca", 0.8811, 0.2098, 0.4955]]}, "definitions": "The barrier for holes is the channel's valence edge less the insulator's, and that for electrons is the insulator's conduction edge less the channel's. By our own rule, the glass's valence edge passes over one filled level for every 20 anions, which in oxides usually puts it 0.2 to 0.7 eV under the highest, and with nitrogen can put it further. Its conduction edge passes over up to as many empty levels that are spread over fewer than ten atoms.", "run_times": ["r²SCAN and HSE06 on the channel's crystal in our DFT code (8 atoms): 44 s on 16 vCPUs (Intel Xeon).", "melt, quench and vibrations of the glass with PET-MAD, 6 runs (99 atoms): 762 to 4,415 s each on 4 vCPUs (AMD EPYC, Intel Xeon).", "r²SCAN relaxation of the glass in our DFT code, 6 runs (99 atoms): 246 to 858 s each on 16 vCPUs (AMD EPYC, Intel Xeon).", "levels of the glass in our DFT code, once with HSE06 and twice with dielectric-dependent PBE0, 6 runs (99 atoms): 327 to 1,084 s each on 16 vCPUs (AMD EPYC, Intel Xeon).", "melt and quench of the insulator on the channel with PET-MAD, 10 runs (219 atoms): 725 to 1,985 s each on 16 vCPUs (AMD EPYC, Intel Xeon).", "r²SCAN relaxation of the stack in our DFT code, 10 runs (219 atoms): 311 to 862 s each on 16 vCPUs (AMD EPYC, Intel Xeon)."]}